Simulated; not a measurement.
{"series": "Quadrupole couplings: oxygen vacancies in amorphous In–Ga–Zn oxides in which Zn is 1/2 of the cations", "what_changes": "how much of the rest is Ga, in place of In, and the rate of cooling where the members' names differ in it", "about": "These values are gathered from the members' own records, and the series may have further members that aren't given here. A pair of members is compared in the methods that have both. The methods disagree on it if two put it in opposite orders, each by more than any stated margin, and it's otherwise too close to tell if one is within that margin. Signs are counted likewise. A percentage is null where the mean size is within the margin. Agreement between methods doesn't show that they're right.", "quantities": [{"quantity": "the mean over a film of the size of ¹¹⁵In's C_Q at a metal with a share of the trapped electrons at charge 0, in MHz", "methods_and_checks": ["Plane-wave PAW DFT in VASP 6.6.1, with the potentials In_d, Ga_d_GW, Zn, O and H, at 450 eV, in a periodic amorphous cell of about 72 metal atoms, made self-consistent at the one k-point (¼, ¼, ¼). Each run begins with a rough one in PBEsol, which in a charged cell gives a BRMIX warning, as it starts from neutral atoms. Every run is a single point at a structure that r²SCAN relaxed in our DFT code, in a cell that a learned potential had quenched. A defect's structure is a minimum from a search about one site. It needn't be the lowest there, nor its charge the stable one. The cell has one defect for about 100 O, and a uniform background cancels any charge. Its O are matched to the perfect film's by the least movement, which also names any vacant site, and a distance from the defect is from the nearest of that site and its H. r²SCAN and LAK are meta-GGAs, and HSE06 is a screened hybrid. A quadrupole coupling, as NMR sees it, is C_Q = eQV_zz/h, where V_zz is the largest principal value in size of the electric field gradient at the nucleus, with the atoms at rest and no spin. η is that tensor's asymmetry, from 0 to 1, and near 1 the sign of C_Q means little. Q is 2.85783 for ²H, −25.58 for ¹⁷O, 772 for ¹¹⁵In, 107 for ⁷¹Ga and 122 for ⁶⁷Zn, in mb (Pyykkö, Mol. Phys. 116, 1328, 2018), the last good to 8%. The cores are frozen, so their polarisation is left out. The atoms described are any H, any hydroxyl's O, the nearest metal to any H on metal and, where electrons are trapped, the nearby metal or pair of metals whose spheres gain most s electrons in r²SCAN. Beside an H, those must also match the metals that hold the electrons in our DFT code. If that leaves no O or no metal, the most changed one is added, which is that within 4 Å whose 1s level the defect moves most, up or down. In, Ga and Zn count as bonded to O within 2.65, 2.35 and 2.5 Å, and to H within 2.45, 2.2 and 2.25, and H to O within 1.3. Against PySCF's r²SCAN with all electrons in 11 small molecules, the gradients at In, Ga and Zn were on average 10 to 12% too small with the usual potentials, and 2 to 4% with semicore ones, which free the next s and p shells. With either they were about 4% too small at O, and 3% too large at H. In four cells of amorphous InGaZnO₄, semicore potentials raised In's by 10%, Ga's by 9% and Zn's by 4%. No value here is corrected for that. In five defects' cells with the usual potentials, a cutoff of 600 eV or four k-points moved an element's in r²SCAN by under 1% on average. No larger cell was tried, and no second code has repeated a film. Against seven measured couplings of Zn, Ga and O in crystalline oxides and hydroxides, r²SCAN's median miss was 20%, which misses our bar of 15%, LAK's 20% and HSE06's 18%. r²SCAN's were 20 to 26% too small at three Ga, 43% at the one Zn, and up to 17% too large at three O. With semicore potentials, which we tried afterwards, its median miss was 18%. We found none at In or H, or in a film. Sites with no such form, which can be most of them, give no value. Two sites that lead to one form count once, and a quantity is over those that have it in all its methods. The methods share their atoms, so they can agree on a difference that is only the sample's scatter."], "members": [{"member": "In:Ga:Zn = 1:0:1, cooled at 10 K/ps", "note": "Over 26 values, with a standard error of about 17. In 5, the form is shallow in r²SCAN, and may ionise in a larger cell. In 1, the form leaves a lasting rearrangement of the film. In 1, the form relaxes to another structure in HSE06.", "r²SCAN": 227.0, "LAK": 237.0, "HSE06": 243.0}, {"member": "In:Ga:Zn = 5:1:6, cooled at 10 K/ps", "note": "Over 25 values, with a standard error of about 16. In 3, the form is shallow in r²SCAN, and may ionise in a larger cell. In 5, the form leaves a lasting rearrangement of the film.", "r²SCAN": 239.0, "LAK": 247.0, "HSE06": 256.0}, {"member": "In:Ga:Zn = 2:1:3, cooled at 10 K/ps", "note": "Over 24 values, with a standard error of about 19. In 5, the form leaves a lasting rearrangement of the film. In 7, the form is shallow in r²SCAN, and may ionise in a larger cell.", "r²SCAN": 239.0, "LAK": 246.0, "HSE06": 256.0}, {"member": "In:Ga:Zn = 1:1:2, cooled at 30 K/ps", "note": "Over 17 values, with a standard error of about 25. In 1, the form relaxes to another structure in HSE06. In 1, the form is shallow in r²SCAN, and may ionise in a larger cell. In 2, the form leaves a lasting rearrangement of the film.", "r²SCAN": 258.0, "LAK": 265.0, "HSE06": 275.0}], "agreement": {"margin": 36.0, "all methods": {"on_each_member's_sign": {"agree": 4, "disagree": 0}, "on_each_pair's_order": {"agree": 0, "disagree": 0, "too_close_to_tell": 6}}, "LAK against r²SCAN": {"on_each_member's_sign": {"agree": 4, "disagree": 0}, "on_each_pair's_order": {"agree": 0, "disagree": 0, "too_close_to_tell": 6}, "mean_difference": 8.0, "mean_absolute_difference_as_percent_of_the_mean_size": 3.3, "mean_absolute_difference_in_changes_between_members_as_percent_of_their_mean_size": null}, "HSE06 against r²SCAN": {"on_each_member's_sign": {"agree": 4, "disagree": 0}, "on_each_pair's_order": {"agree": 0, "disagree": 0, "too_close_to_tell": 6}, "mean_difference": 16.8, "mean_absolute_difference_as_percent_of_the_mean_size": 7.0, "mean_absolute_difference_in_changes_between_members_as_percent_of_their_mean_size": null}}}, {"quantity": "the mean over a film of the size of ¹¹⁵In's C_Q at the most changed metal within 4 Å at charge +2, in MHz", "methods_and_checks": ["Plane-wave PAW DFT in VASP 6.6.1, with the potentials In_d, Ga_d_GW, Zn, O and H, at 450 eV, in a periodic amorphous cell of about 72 metal atoms, made self-consistent at the one k-point (¼, ¼, ¼). Each run begins with a rough one in PBEsol, which in a charged cell gives a BRMIX warning, as it starts from neutral atoms. Every run is a single point at a structure that r²SCAN relaxed in our DFT code, in a cell that a learned potential had quenched. A defect's structure is a minimum from a search about one site. It needn't be the lowest there, nor its charge the stable one. The cell has one defect for about 100 O, and a uniform background cancels any charge. Its O are matched to the perfect film's by the least movement, which also names any vacant site, and a distance from the defect is from the nearest of that site and its H. r²SCAN and LAK are meta-GGAs, and HSE06 is a screened hybrid. A quadrupole coupling, as NMR sees it, is C_Q = eQV_zz/h, where V_zz is the largest principal value in size of the electric field gradient at the nucleus, with the atoms at rest and no spin. η is that tensor's asymmetry, from 0 to 1, and near 1 the sign of C_Q means little. Q is 2.85783 for ²H, −25.58 for ¹⁷O, 772 for ¹¹⁵In, 107 for ⁷¹Ga and 122 for ⁶⁷Zn, in mb (Pyykkö, Mol. Phys. 116, 1328, 2018), the last good to 8%. The cores are frozen, so their polarisation is left out. The atoms described are any H, any hydroxyl's O, the nearest metal to any H on metal and, where electrons are trapped, the nearby metal or pair of metals whose spheres gain most s electrons in r²SCAN. Beside an H, those must also match the metals that hold the electrons in our DFT code. If that leaves no O or no metal, the most changed one is added, which is that within 4 Å whose 1s level the defect moves most, up or down. In, Ga and Zn count as bonded to O within 2.65, 2.35 and 2.5 Å, and to H within 2.45, 2.2 and 2.25, and H to O within 1.3. Against PySCF's r²SCAN with all electrons in 11 small molecules, the gradients at In, Ga and Zn were on average 10 to 12% too small with the usual potentials, and 2 to 4% with semicore ones, which free the next s and p shells. With either they were about 4% too small at O, and 3% too large at H. In four cells of amorphous InGaZnO₄, semicore potentials raised In's by 10%, Ga's by 9% and Zn's by 4%. No value here is corrected for that. In five defects' cells with the usual potentials, a cutoff of 600 eV or four k-points moved an element's in r²SCAN by under 1% on average. No larger cell was tried, and no second code has repeated a film. Against seven measured couplings of Zn, Ga and O in crystalline oxides and hydroxides, r²SCAN's median miss was 20%, which misses our bar of 15%, LAK's 20% and HSE06's 18%. r²SCAN's were 20 to 26% too small at three Ga, 43% at the one Zn, and up to 17% too large at three O. With semicore potentials, which we tried afterwards, its median miss was 18%. We found none at In or H, or in a film. Sites with no such form, which can be most of them, give no value. Two sites that lead to one form count once, and a quantity is over those that have it in all its methods. The methods share their atoms, so they can agree on a difference that is only the sample's scatter."], "members": [{"member": "In:Ga:Zn = 1:0:1, cooled at 10 K/ps", "note": "Over 15 values, with a standard error of about 19. In 5, the form leaves a lasting rearrangement of the film. In 5, the form lies over another that a wider search found at its site. In 3, the form relaxes to another structure in HSE06.", "r²SCAN": 271.0, "LAK": 268.0, "HSE06": 288.0}, {"member": "In:Ga:Zn = 5:1:6, cooled at 10 K/ps", "note": "Over 14 values, with a standard error of about 34. In 5, the form leaves a lasting rearrangement of the film. In 1, the form relaxes to another structure in HSE06. In 1, the form lies over another that a wider search found at its site.", "r²SCAN": 288.0, "LAK": 285.0, "HSE06": 307.0}, {"member": "In:Ga:Zn = 2:1:3, cooled at 10 K/ps", "note": "Over 13 values, with a standard error of about 39. In 1, the form lies over another that a wider search found at its site. In 2, the form leaves a lasting rearrangement of the film.", "r²SCAN": 312.0, "LAK": 308.0, "HSE06": 331.0}, {"member": "In:Ga:Zn = 1:1:2, cooled at 30 K/ps", "note": "Over 7 values, with a standard error of about 28. In 5, the form leaves a lasting rearrangement of the film.", "r²SCAN": 298.0, "LAK": 293.0, "HSE06": 316.0}], "agreement": {"margin": 55.0, "all methods": {"on_each_member's_sign": {"agree": 4, "disagree": 0}, "on_each_pair's_order": {"agree": 0, "disagree": 0, "too_close_to_tell": 6}}, "LAK against r²SCAN": {"on_each_member's_sign": {"agree": 4, "disagree": 0}, "on_each_pair's_order": {"agree": 0, "disagree": 0, "too_close_to_tell": 6}, "mean_difference": -3.75, "mean_absolute_difference_as_percent_of_the_mean_size": 1.3, "mean_absolute_difference_in_changes_between_members_as_percent_of_their_mean_size": null}, "HSE06 against r²SCAN": {"on_each_member's_sign": {"agree": 4, "disagree": 0}, "on_each_pair's_order": {"agree": 0, "disagree": 0, "too_close_to_tell": 6}, "mean_difference": 18.2, "mean_absolute_difference_as_percent_of_the_mean_size": 6.2, "mean_absolute_difference_in_changes_between_members_as_percent_of_their_mean_size": null}}}, {"quantity": "the mean over a film of the size of ¹⁷O's C_Q at the most changed O within 4 Å at charge +2, in MHz", "methods_and_checks": ["Plane-wave PAW DFT in VASP 6.6.1, with the potentials In_d, Ga_d_GW, Zn, O and H, at 450 eV, in a periodic amorphous cell of about 72 metal atoms, made self-consistent at the one k-point (¼, ¼, ¼). Each run begins with a rough one in PBEsol, which in a charged cell gives a BRMIX warning, as it starts from neutral atoms. Every run is a single point at a structure that r²SCAN relaxed in our DFT code, in a cell that a learned potential had quenched. A defect's structure is a minimum from a search about one site. It needn't be the lowest there, nor its charge the stable one. The cell has one defect for about 100 O, and a uniform background cancels any charge. Its O are matched to the perfect film's by the least movement, which also names any vacant site, and a distance from the defect is from the nearest of that site and its H. r²SCAN and LAK are meta-GGAs, and HSE06 is a screened hybrid. A quadrupole coupling, as NMR sees it, is C_Q = eQV_zz/h, where V_zz is the largest principal value in size of the electric field gradient at the nucleus, with the atoms at rest and no spin. η is that tensor's asymmetry, from 0 to 1, and near 1 the sign of C_Q means little. Q is 2.85783 for ²H, −25.58 for ¹⁷O, 772 for ¹¹⁵In, 107 for ⁷¹Ga and 122 for ⁶⁷Zn, in mb (Pyykkö, Mol. Phys. 116, 1328, 2018), the last good to 8%. The cores are frozen, so their polarisation is left out. The atoms described are any H, any hydroxyl's O, the nearest metal to any H on metal and, where electrons are trapped, the nearby metal or pair of metals whose spheres gain most s electrons in r²SCAN. Beside an H, those must also match the metals that hold the electrons in our DFT code. If that leaves no O or no metal, the most changed one is added, which is that within 4 Å whose 1s level the defect moves most, up or down. In, Ga and Zn count as bonded to O within 2.65, 2.35 and 2.5 Å, and to H within 2.45, 2.2 and 2.25, and H to O within 1.3. Against PySCF's r²SCAN with all electrons in 11 small molecules, the gradients at In, Ga and Zn were on average 10 to 12% too small with the usual potentials, and 2 to 4% with semicore ones, which free the next s and p shells. With either they were about 4% too small at O, and 3% too large at H. In four cells of amorphous InGaZnO₄, semicore potentials raised In's by 10%, Ga's by 9% and Zn's by 4%. No value here is corrected for that. In five defects' cells with the usual potentials, a cutoff of 600 eV or four k-points moved an element's in r²SCAN by under 1% on average. No larger cell was tried, and no second code has repeated a film. Against seven measured couplings of Zn, Ga and O in crystalline oxides and hydroxides, r²SCAN's median miss was 20%, which misses our bar of 15%, LAK's 20% and HSE06's 18%. r²SCAN's were 20 to 26% too small at three Ga, 43% at the one Zn, and up to 17% too large at three O. With semicore potentials, which we tried afterwards, its median miss was 18%. We found none at In or H, or in a film. Sites with no such form, which can be most of them, give no value. Two sites that lead to one form count once, and a quantity is over those that have it in all its methods. The methods share their atoms, so they can agree on a difference that is only the sample's scatter."], "members": [{"member": "In:Ga:Zn = 1:0:1, cooled at 10 K/ps", "note": "Over 32 values, with a standard error of about 0.23. In 11, the form leaves a lasting rearrangement of the film. In 6, the form lies over another that a wider search found at its site. In 3, the form relaxes to another structure in HSE06.", "r²SCAN": 3.15, "LAK": 2.97, "HSE06": 3.32}, {"member": "In:Ga:Zn = 5:1:6, cooled at 10 K/ps", "note": "Over 28 values, with a standard error of about 0.26. In 9, the form leaves a lasting rearrangement of the film. In 1, the form relaxes to another structure in HSE06. In 2, the form lies over another that a wider search found at its site.", "r²SCAN": 3.25, "LAK": 3.06, "HSE06": 3.4}, {"member": "In:Ga:Zn = 2:1:3, cooled at 10 K/ps", "note": "Over 30 values, with a standard error of about 0.25. In 10, the form leaves a lasting rearrangement of the film. In 6, the form lies over another that a wider search found at its site.", "r²SCAN": 2.83, "LAK": 2.7, "HSE06": 2.94}, {"member": "In:Ga:Zn = 1:1:2, cooled at 30 K/ps", "note": "Over 35 values, with a standard error of about 0.22. In 18, the form leaves a lasting rearrangement of the film. In 1, the form relaxes to another structure in HSE06. In 6, the form lies over another that a wider search found at its site.", "r²SCAN": 3.37, "LAK": 3.17, "HSE06": 3.49}, {"member": "In:Ga:Zn = 0:1:1, cooled at 10 K/ps", "note": "Over 36 values, with a standard error of about 0.25. In 19, the form leaves a lasting rearrangement of the film. In 8, the form lies over another that a wider search found at its site.", "r²SCAN": 4.5, "LAK": 4.23, "HSE06": 4.65}], "agreement": {"margin": 0.37, "all methods": {"on_each_member's_sign": {"agree": 5, "disagree": 0}, "on_each_pair's_order": {"agree": 5, "disagree": 0, "too_close_to_tell": 5}}, "LAK against r²SCAN": {"on_each_member's_sign": {"agree": 5, "disagree": 0}, "on_each_pair's_order": {"agree": 5, "disagree": 0, "too_close_to_tell": 5}, "mean_difference": -0.194, "mean_absolute_difference_as_percent_of_the_mean_size": 5.7, "mean_absolute_difference_in_changes_between_members_as_percent_of_their_mean_size": 8.4}, "HSE06 against r²SCAN": {"on_each_member's_sign": {"agree": 5, "disagree": 0}, "on_each_pair's_order": {"agree": 6, "disagree": 0, "too_close_to_tell": 4}, "mean_difference": 0.14, "mean_absolute_difference_as_percent_of_the_mean_size": 4.1, "mean_absolute_difference_in_changes_between_members_as_percent_of_their_mean_size": 4.2}}}, {"quantity": "the mean over a film of the size of ¹⁷O's C_Q at the most changed O within 4 Å at charge 0, in MHz", "methods_and_checks": ["Plane-wave PAW DFT in VASP 6.6.1, with the potentials In_d, Ga_d_GW, Zn, O and H, at 450 eV, in a periodic amorphous cell of about 72 metal atoms, made self-consistent at the one k-point (¼, ¼, ¼). Each run begins with a rough one in PBEsol, which in a charged cell gives a BRMIX warning, as it starts from neutral atoms. Every run is a single point at a structure that r²SCAN relaxed in our DFT code, in a cell that a learned potential had quenched. A defect's structure is a minimum from a search about one site. It needn't be the lowest there, nor its charge the stable one. The cell has one defect for about 100 O, and a uniform background cancels any charge. Its O are matched to the perfect film's by the least movement, which also names any vacant site, and a distance from the defect is from the nearest of that site and its H. r²SCAN and LAK are meta-GGAs, and HSE06 is a screened hybrid. A quadrupole coupling, as NMR sees it, is C_Q = eQV_zz/h, where V_zz is the largest principal value in size of the electric field gradient at the nucleus, with the atoms at rest and no spin. η is that tensor's asymmetry, from 0 to 1, and near 1 the sign of C_Q means little. Q is 2.85783 for ²H, −25.58 for ¹⁷O, 772 for ¹¹⁵In, 107 for ⁷¹Ga and 122 for ⁶⁷Zn, in mb (Pyykkö, Mol. Phys. 116, 1328, 2018), the last good to 8%. The cores are frozen, so their polarisation is left out. The atoms described are any H, any hydroxyl's O, the nearest metal to any H on metal and, where electrons are trapped, the nearby metal or pair of metals whose spheres gain most s electrons in r²SCAN. Beside an H, those must also match the metals that hold the electrons in our DFT code. If that leaves no O or no metal, the most changed one is added, which is that within 4 Å whose 1s level the defect moves most, up or down. In, Ga and Zn count as bonded to O within 2.65, 2.35 and 2.5 Å, and to H within 2.45, 2.2 and 2.25, and H to O within 1.3. Against PySCF's r²SCAN with all electrons in 11 small molecules, the gradients at In, Ga and Zn were on average 10 to 12% too small with the usual potentials, and 2 to 4% with semicore ones, which free the next s and p shells. With either they were about 4% too small at O, and 3% too large at H. In four cells of amorphous InGaZnO₄, semicore potentials raised In's by 10%, Ga's by 9% and Zn's by 4%. No value here is corrected for that. In five defects' cells with the usual potentials, a cutoff of 600 eV or four k-points moved an element's in r²SCAN by under 1% on average. No larger cell was tried, and no second code has repeated a film. Against seven measured couplings of Zn, Ga and O in crystalline oxides and hydroxides, r²SCAN's median miss was 20%, which misses our bar of 15%, LAK's 20% and HSE06's 18%. r²SCAN's were 20 to 26% too small at three Ga, 43% at the one Zn, and up to 17% too large at three O. With semicore potentials, which we tried afterwards, its median miss was 18%. We found none at In or H, or in a film. Sites with no such form, which can be most of them, give no value. Two sites that lead to one form count once, and a quantity is over those that have it in all its methods. The methods share their atoms, so they can agree on a difference that is only the sample's scatter."], "members": [{"member": "In:Ga:Zn = 1:0:1, cooled at 10 K/ps", "note": "Over 25 values, with a standard error of about 0.17. In 6, the form is shallow in r²SCAN, and may ionise in a larger cell. In 2, the form leaves a lasting rearrangement of the film. In 1, the form relaxes to another structure in HSE06.", "r²SCAN": 2.51, "LAK": 2.35, "HSE06": 2.63}, {"member": "In:Ga:Zn = 5:1:6, cooled at 10 K/ps", "note": "Over 26 values, with a standard error of about 0.26. In 4, the form is shallow in r²SCAN, and may ionise in a larger cell. In 4, the form leaves a lasting rearrangement of the film.", "r²SCAN": 2.95, "LAK": 2.77, "HSE06": 3.09}, {"member": "In:Ga:Zn = 2:1:3, cooled at 10 K/ps", "note": "Over 27 values, with a standard error of about 0.23. In 5, the form leaves a lasting rearrangement of the film. In 7, the form is shallow in r²SCAN, and may ionise in a larger cell.", "r²SCAN": 3.09, "LAK": 2.9, "HSE06": 3.22}, {"member": "In:Ga:Zn = 1:1:2, cooled at 30 K/ps", "note": "Over 32 values, with a standard error of about 0.23. In 6, the form leaves a lasting rearrangement of the film. In 1, the form relaxes to another structure in HSE06. In 1, the form is shallow in r²SCAN, and may ionise in a larger cell.", "r²SCAN": 3.18, "LAK": 2.98, "HSE06": 3.3}, {"member": "In:Ga:Zn = 0:1:1, cooled at 10 K/ps", "note": "Over 32 values, with a standard error of about 0.25. In 3, the form leaves a lasting rearrangement of the film.", "r²SCAN": 4.23, "LAK": 3.99, "HSE06": 4.37}], "agreement": {"margin": 0.36, "all methods": {"on_each_member's_sign": {"agree": 5, "disagree": 0}, "on_each_pair's_order": {"agree": 7, "disagree": 0, "too_close_to_tell": 3}}, "LAK against r²SCAN": {"on_each_member's_sign": {"agree": 5, "disagree": 0}, "on_each_pair's_order": {"agree": 7, "disagree": 0, "too_close_to_tell": 3}, "mean_difference": -0.194, "mean_absolute_difference_as_percent_of_the_mean_size": 6.1, "mean_absolute_difference_in_changes_between_members_as_percent_of_their_mean_size": 4.9}, "HSE06 against r²SCAN": {"on_each_member's_sign": {"agree": 5, "disagree": 0}, "on_each_pair's_order": {"agree": 7, "disagree": 0, "too_close_to_tell": 3}, "mean_difference": 0.13, "mean_absolute_difference_as_percent_of_the_mean_size": 4.1, "mean_absolute_difference_in_changes_between_members_as_percent_of_their_mean_size": 1.6}}}, {"quantity": "the mean over a film of the size of ⁶⁷Zn's C_Q at a metal with a share of the trapped electrons at charge 0, in MHz", "methods_and_checks": ["Plane-wave PAW DFT in VASP 6.6.1, with the potentials In_d, Ga_d_GW, Zn, O and H, at 450 eV, in a periodic amorphous cell of about 72 metal atoms, made self-consistent at the one k-point (¼, ¼, ¼). Each run begins with a rough one in PBEsol, which in a charged cell gives a BRMIX warning, as it starts from neutral atoms. Every run is a single point at a structure that r²SCAN relaxed in our DFT code, in a cell that a learned potential had quenched. A defect's structure is a minimum from a search about one site. It needn't be the lowest there, nor its charge the stable one. The cell has one defect for about 100 O, and a uniform background cancels any charge. Its O are matched to the perfect film's by the least movement, which also names any vacant site, and a distance from the defect is from the nearest of that site and its H. r²SCAN and LAK are meta-GGAs, and HSE06 is a screened hybrid. A quadrupole coupling, as NMR sees it, is C_Q = eQV_zz/h, where V_zz is the largest principal value in size of the electric field gradient at the nucleus, with the atoms at rest and no spin. η is that tensor's asymmetry, from 0 to 1, and near 1 the sign of C_Q means little. Q is 2.85783 for ²H, −25.58 for ¹⁷O, 772 for ¹¹⁵In, 107 for ⁷¹Ga and 122 for ⁶⁷Zn, in mb (Pyykkö, Mol. Phys. 116, 1328, 2018), the last good to 8%. The cores are frozen, so their polarisation is left out. The atoms described are any H, any hydroxyl's O, the nearest metal to any H on metal and, where electrons are trapped, the nearby metal or pair of metals whose spheres gain most s electrons in r²SCAN. Beside an H, those must also match the metals that hold the electrons in our DFT code. If that leaves no O or no metal, the most changed one is added, which is that within 4 Å whose 1s level the defect moves most, up or down. In, Ga and Zn count as bonded to O within 2.65, 2.35 and 2.5 Å, and to H within 2.45, 2.2 and 2.25, and H to O within 1.3. Against PySCF's r²SCAN with all electrons in 11 small molecules, the gradients at In, Ga and Zn were on average 10 to 12% too small with the usual potentials, and 2 to 4% with semicore ones, which free the next s and p shells. With either they were about 4% too small at O, and 3% too large at H. In four cells of amorphous InGaZnO₄, semicore potentials raised In's by 10%, Ga's by 9% and Zn's by 4%. No value here is corrected for that. In five defects' cells with the usual potentials, a cutoff of 600 eV or four k-points moved an element's in r²SCAN by under 1% on average. No larger cell was tried, and no second code has repeated a film. Against seven measured couplings of Zn, Ga and O in crystalline oxides and hydroxides, r²SCAN's median miss was 20%, which misses our bar of 15%, LAK's 20% and HSE06's 18%. r²SCAN's were 20 to 26% too small at three Ga, 43% at the one Zn, and up to 17% too large at three O. With semicore potentials, which we tried afterwards, its median miss was 18%. We found none at In or H, or in a film. Sites with no such form, which can be most of them, give no value. Two sites that lead to one form count once, and a quantity is over those that have it in all its methods. The methods share their atoms, so they can agree on a difference that is only the sample's scatter."], "members": [{"member": "In:Ga:Zn = 1:0:1, cooled at 10 K/ps", "note": "Over 8 values, with a standard error of about 4.1. In 2, the form is shallow in r²SCAN, and may ionise in a larger cell. In 2, the form leaves a lasting rearrangement of the film.", "r²SCAN": 20.4, "LAK": 21.0, "HSE06": 21.1}, {"member": "In:Ga:Zn = 5:1:6, cooled at 10 K/ps", "note": "Over 9 values, with a standard error of about 1.7. In 1, the form is shallow in r²SCAN, and may ionise in a larger cell. In 1, the form leaves a lasting rearrangement of the film.", "r²SCAN": 15.1, "LAK": 15.6, "HSE06": 15.8}, {"member": "In:Ga:Zn = 2:1:3, cooled at 10 K/ps", "note": "Over 7 values, with a standard error of about 4.8. In 1, the form is shallow in r²SCAN, and may ionise in a larger cell. In 2, the form leaves a lasting rearrangement of the film.", "r²SCAN": 23.7, "LAK": 24.5, "HSE06": 24.6}, {"member": "In:Ga:Zn = 1:1:2, cooled at 30 K/ps", "note": "Over 10 values, with a standard error of about 3.4. In 4, the form leaves a lasting rearrangement of the film. In 1, the form is shallow in r²SCAN, and may ionise in a larger cell.", "r²SCAN": 19.0, "LAK": 19.6, "HSE06": 19.8}, {"member": "In:Ga:Zn = 0:1:1, cooled at 10 K/ps", "note": "Over 21 values, with a standard error of about 2.2. In 1, the form leaves a lasting rearrangement of the film.", "r²SCAN": 26.2, "LAK": 26.8, "HSE06": 27.4}], "agreement": {"margin": 6.8, "all methods": {"on_each_member's_sign": {"agree": 5, "disagree": 0}, "on_each_pair's_order": {"agree": 3, "disagree": 0, "too_close_to_tell": 7}}, "LAK against r²SCAN": {"on_each_member's_sign": {"agree": 5, "disagree": 0}, "on_each_pair's_order": {"agree": 3, "disagree": 0, "too_close_to_tell": 7}, "mean_difference": 0.62, "mean_absolute_difference_as_percent_of_the_mean_size": 3.0, "mean_absolute_difference_in_changes_between_members_as_percent_of_their_mean_size": null}, "HSE06 against r²SCAN": {"on_each_member's_sign": {"agree": 5, "disagree": 0}, "on_each_pair's_order": {"agree": 3, "disagree": 0, "too_close_to_tell": 7}, "mean_difference": 0.86, "mean_absolute_difference_as_percent_of_the_mean_size": 4.1, "mean_absolute_difference_in_changes_between_members_as_percent_of_their_mean_size": null}}}, {"quantity": "the mean over a film of the size of ⁶⁷Zn's C_Q at the most changed metal within 4 Å at charge +2, in MHz", "methods_and_checks": ["Plane-wave PAW DFT in VASP 6.6.1, with the potentials In_d, Ga_d_GW, Zn, O and H, at 450 eV, in a periodic amorphous cell of about 72 metal atoms, made self-consistent at the one k-point (¼, ¼, ¼). Each run begins with a rough one in PBEsol, which in a charged cell gives a BRMIX warning, as it starts from neutral atoms. Every run is a single point at a structure that r²SCAN relaxed in our DFT code, in a cell that a learned potential had quenched. A defect's structure is a minimum from a search about one site. It needn't be the lowest there, nor its charge the stable one. The cell has one defect for about 100 O, and a uniform background cancels any charge. Its O are matched to the perfect film's by the least movement, which also names any vacant site, and a distance from the defect is from the nearest of that site and its H. r²SCAN and LAK are meta-GGAs, and HSE06 is a screened hybrid. A quadrupole coupling, as NMR sees it, is C_Q = eQV_zz/h, where V_zz is the largest principal value in size of the electric field gradient at the nucleus, with the atoms at rest and no spin. η is that tensor's asymmetry, from 0 to 1, and near 1 the sign of C_Q means little. Q is 2.85783 for ²H, −25.58 for ¹⁷O, 772 for ¹¹⁵In, 107 for ⁷¹Ga and 122 for ⁶⁷Zn, in mb (Pyykkö, Mol. Phys. 116, 1328, 2018), the last good to 8%. The cores are frozen, so their polarisation is left out. The atoms described are any H, any hydroxyl's O, the nearest metal to any H on metal and, where electrons are trapped, the nearby metal or pair of metals whose spheres gain most s electrons in r²SCAN. Beside an H, those must also match the metals that hold the electrons in our DFT code. If that leaves no O or no metal, the most changed one is added, which is that within 4 Å whose 1s level the defect moves most, up or down. In, Ga and Zn count as bonded to O within 2.65, 2.35 and 2.5 Å, and to H within 2.45, 2.2 and 2.25, and H to O within 1.3. Against PySCF's r²SCAN with all electrons in 11 small molecules, the gradients at In, Ga and Zn were on average 10 to 12% too small with the usual potentials, and 2 to 4% with semicore ones, which free the next s and p shells. With either they were about 4% too small at O, and 3% too large at H. In four cells of amorphous InGaZnO₄, semicore potentials raised In's by 10%, Ga's by 9% and Zn's by 4%. No value here is corrected for that. In five defects' cells with the usual potentials, a cutoff of 600 eV or four k-points moved an element's in r²SCAN by under 1% on average. No larger cell was tried, and no second code has repeated a film. Against seven measured couplings of Zn, Ga and O in crystalline oxides and hydroxides, r²SCAN's median miss was 20%, which misses our bar of 15%, LAK's 20% and HSE06's 18%. r²SCAN's were 20 to 26% too small at three Ga, 43% at the one Zn, and up to 17% too large at three O. With semicore potentials, which we tried afterwards, its median miss was 18%. We found none at In or H, or in a film. Sites with no such form, which can be most of them, give no value. Two sites that lead to one form count once, and a quantity is over those that have it in all its methods. The methods share their atoms, so they can agree on a difference that is only the sample's scatter."], "members": [{"member": "In:Ga:Zn = 1:0:1, cooled at 10 K/ps", "note": "Over 17 values, with a standard error of about 3.8. In 6, the form leaves a lasting rearrangement of the film. In 1, the form lies over another that a wider search found at its site.", "r²SCAN": 39.3, "LAK": 40.0, "HSE06": 40.0}, {"member": "In:Ga:Zn = 5:1:6, cooled at 10 K/ps", "note": "Over 14 values, with a standard error of about 4.4. In 4, the form leaves a lasting rearrangement of the film. In 1, the form lies over another that a wider search found at its site.", "r²SCAN": 37.1, "LAK": 37.7, "HSE06": 37.7}, {"member": "In:Ga:Zn = 2:1:3, cooled at 10 K/ps", "note": "Over 17 values, with a standard error of about 3.4. In 8, the form leaves a lasting rearrangement of the film. In 5, the form lies over another that a wider search found at its site.", "r²SCAN": 33.8, "LAK": 34.5, "HSE06": 34.6}, {"member": "In:Ga:Zn = 1:1:2, cooled at 30 K/ps", "note": "Over 22 values, with a standard error of about 2.3. In 8, the form leaves a lasting rearrangement of the film. In 5, the form lies over another that a wider search found at its site.", "r²SCAN": 48.3, "LAK": 49.0, "HSE06": 49.0}, {"member": "In:Ga:Zn = 0:1:1, cooled at 10 K/ps", "note": "Over 27 values, with a standard error of about 2.7. In 15, the form leaves a lasting rearrangement of the film. In 7, the form lies over another that a wider search found at its site.", "r²SCAN": 32.7, "LAK": 33.2, "HSE06": 33.3}], "agreement": {"margin": 6.2, "all methods": {"on_each_member's_sign": {"agree": 5, "disagree": 0}, "on_each_pair's_order": {"agree": 5, "disagree": 0, "too_close_to_tell": 5}}, "LAK against r²SCAN": {"on_each_member's_sign": {"agree": 5, "disagree": 0}, "on_each_pair's_order": {"agree": 5, "disagree": 0, "too_close_to_tell": 5}, "mean_difference": 0.64, "mean_absolute_difference_as_percent_of_the_mean_size": 1.7, "mean_absolute_difference_in_changes_between_members_as_percent_of_their_mean_size": 1.4}, "HSE06 against r²SCAN": {"on_each_member's_sign": {"agree": 5, "disagree": 0}, "on_each_pair's_order": {"agree": 5, "disagree": 0, "too_close_to_tell": 5}, "mean_difference": 0.68, "mean_absolute_difference_as_percent_of_the_mean_size": 1.8, "mean_absolute_difference_in_changes_between_members_as_percent_of_their_mean_size": 1.4}}}, {"quantity": "the mean over a film of the size of ⁷¹Ga's C_Q at a metal with a share of the trapped electrons at charge 0, in MHz", "methods_and_checks": ["Plane-wave PAW DFT in VASP 6.6.1, with the potentials In_d, Ga_d_GW, Zn, O and H, at 450 eV, in a periodic amorphous cell of about 72 metal atoms, made self-consistent at the one k-point (¼, ¼, ¼). Each run begins with a rough one in PBEsol, which in a charged cell gives a BRMIX warning, as it starts from neutral atoms. Every run is a single point at a structure that r²SCAN relaxed in our DFT code, in a cell that a learned potential had quenched. A defect's structure is a minimum from a search about one site. It needn't be the lowest there, nor its charge the stable one. The cell has one defect for about 100 O, and a uniform background cancels any charge. Its O are matched to the perfect film's by the least movement, which also names any vacant site, and a distance from the defect is from the nearest of that site and its H. r²SCAN and LAK are meta-GGAs, and HSE06 is a screened hybrid. A quadrupole coupling, as NMR sees it, is C_Q = eQV_zz/h, where V_zz is the largest principal value in size of the electric field gradient at the nucleus, with the atoms at rest and no spin. η is that tensor's asymmetry, from 0 to 1, and near 1 the sign of C_Q means little. Q is 2.85783 for ²H, −25.58 for ¹⁷O, 772 for ¹¹⁵In, 107 for ⁷¹Ga and 122 for ⁶⁷Zn, in mb (Pyykkö, Mol. Phys. 116, 1328, 2018), the last good to 8%. The cores are frozen, so their polarisation is left out. The atoms described are any H, any hydroxyl's O, the nearest metal to any H on metal and, where electrons are trapped, the nearby metal or pair of metals whose spheres gain most s electrons in r²SCAN. Beside an H, those must also match the metals that hold the electrons in our DFT code. If that leaves no O or no metal, the most changed one is added, which is that within 4 Å whose 1s level the defect moves most, up or down. In, Ga and Zn count as bonded to O within 2.65, 2.35 and 2.5 Å, and to H within 2.45, 2.2 and 2.25, and H to O within 1.3. Against PySCF's r²SCAN with all electrons in 11 small molecules, the gradients at In, Ga and Zn were on average 10 to 12% too small with the usual potentials, and 2 to 4% with semicore ones, which free the next s and p shells. With either they were about 4% too small at O, and 3% too large at H. In four cells of amorphous InGaZnO₄, semicore potentials raised In's by 10%, Ga's by 9% and Zn's by 4%. No value here is corrected for that. In five defects' cells with the usual potentials, a cutoff of 600 eV or four k-points moved an element's in r²SCAN by under 1% on average. No larger cell was tried, and no second code has repeated a film. Against seven measured couplings of Zn, Ga and O in crystalline oxides and hydroxides, r²SCAN's median miss was 20%, which misses our bar of 15%, LAK's 20% and HSE06's 18%. r²SCAN's were 20 to 26% too small at three Ga, 43% at the one Zn, and up to 17% too large at three O. With semicore potentials, which we tried afterwards, its median miss was 18%. We found none at In or H, or in a film. Sites with no such form, which can be most of them, give no value. Two sites that lead to one form count once, and a quantity is over those that have it in all its methods. The methods share their atoms, so they can agree on a difference that is only the sample's scatter."], "members": [{"member": "In:Ga:Zn = 5:1:6, cooled at 10 K/ps", "note": "Over 7 values, with a standard error of about 1.6. In 1, the form is shallow in r²SCAN, and may ionise in a larger cell. In 1, the form leaves a lasting rearrangement of the film.", "r²SCAN": 14.1, "LAK": 14.8, "HSE06": 14.8}, {"member": "In:Ga:Zn = 2:1:3, cooled at 10 K/ps", "note": "Over 7 values, with a standard error of about 1.9. In 2, the form is shallow in r²SCAN, and may ionise in a larger cell."}, {"member": "In:Ga:Zn = 1:1:2, cooled at 30 K/ps", "note": "Over 22 values, with a standard error of about 2.1. In 5, the form leaves a lasting rearrangement of the film.", "r²SCAN": 18.6, "LAK": 19.5, "HSE06": 19.6}, {"member": "In:Ga:Zn = 0:1:1, cooled at 10 K/ps", "note": "Over 38 values, with a standard error of about 1.4. In 5, the form leaves a lasting rearrangement of the film.", "r²SCAN": 22.7, "LAK": 23.6, "HSE06": 23.7}]}, {"quantity": "the mean over a film of the size of ⁷¹Ga's C_Q at the most changed metal within 4 Å at charge +2, in MHz", "methods_and_checks": ["Plane-wave PAW DFT in VASP 6.6.1, with the potentials In_d, Ga_d_GW, Zn, O and H, at 450 eV, in a periodic amorphous cell of about 72 metal atoms, made self-consistent at the one k-point (¼, ¼, ¼). Each run begins with a rough one in PBEsol, which in a charged cell gives a BRMIX warning, as it starts from neutral atoms. Every run is a single point at a structure that r²SCAN relaxed in our DFT code, in a cell that a learned potential had quenched. A defect's structure is a minimum from a search about one site. It needn't be the lowest there, nor its charge the stable one. The cell has one defect for about 100 O, and a uniform background cancels any charge. Its O are matched to the perfect film's by the least movement, which also names any vacant site, and a distance from the defect is from the nearest of that site and its H. r²SCAN and LAK are meta-GGAs, and HSE06 is a screened hybrid. A quadrupole coupling, as NMR sees it, is C_Q = eQV_zz/h, where V_zz is the largest principal value in size of the electric field gradient at the nucleus, with the atoms at rest and no spin. η is that tensor's asymmetry, from 0 to 1, and near 1 the sign of C_Q means little. Q is 2.85783 for ²H, −25.58 for ¹⁷O, 772 for ¹¹⁵In, 107 for ⁷¹Ga and 122 for ⁶⁷Zn, in mb (Pyykkö, Mol. Phys. 116, 1328, 2018), the last good to 8%. The cores are frozen, so their polarisation is left out. The atoms described are any H, any hydroxyl's O, the nearest metal to any H on metal and, where electrons are trapped, the nearby metal or pair of metals whose spheres gain most s electrons in r²SCAN. Beside an H, those must also match the metals that hold the electrons in our DFT code. If that leaves no O or no metal, the most changed one is added, which is that within 4 Å whose 1s level the defect moves most, up or down. In, Ga and Zn count as bonded to O within 2.65, 2.35 and 2.5 Å, and to H within 2.45, 2.2 and 2.25, and H to O within 1.3. Against PySCF's r²SCAN with all electrons in 11 small molecules, the gradients at In, Ga and Zn were on average 10 to 12% too small with the usual potentials, and 2 to 4% with semicore ones, which free the next s and p shells. With either they were about 4% too small at O, and 3% too large at H. In four cells of amorphous InGaZnO₄, semicore potentials raised In's by 10%, Ga's by 9% and Zn's by 4%. No value here is corrected for that. In five defects' cells with the usual potentials, a cutoff of 600 eV or four k-points moved an element's in r²SCAN by under 1% on average. No larger cell was tried, and no second code has repeated a film. Against seven measured couplings of Zn, Ga and O in crystalline oxides and hydroxides, r²SCAN's median miss was 20%, which misses our bar of 15%, LAK's 20% and HSE06's 18%. r²SCAN's were 20 to 26% too small at three Ga, 43% at the one Zn, and up to 17% too large at three O. With semicore potentials, which we tried afterwards, its median miss was 18%. We found none at In or H, or in a film. Sites with no such form, which can be most of them, give no value. Two sites that lead to one form count once, and a quantity is over those that have it in all its methods. The methods share their atoms, so they can agree on a difference that is only the sample's scatter."], "members": [{"member": "In:Ga:Zn = 1:1:2, cooled at 30 K/ps", "note": "Over 6 values, with a standard error of about 5.7. In 5, the form leaves a lasting rearrangement of the film. In 1, the form relaxes to another structure in HSE06. In 1, the form lies over another that a wider search found at its site.", "r²SCAN": 35.9, "LAK": 36.0, "HSE06": 37.2}, {"member": "In:Ga:Zn = 0:1:1, cooled at 10 K/ps", "note": "Over 9 values, with a standard error of about 6.1. In 4, the form leaves a lasting rearrangement of the film. In 1, the form lies over another that a wider search found at its site.", "r²SCAN": 36.1, "LAK": 36.2, "HSE06": 37.5}], "agreement": {"margin": 8.6, "all methods": {"on_each_member's_sign": {"agree": 2, "disagree": 0}, "on_each_pair's_order": {"agree": 0, "disagree": 0, "too_close_to_tell": 1}}, "LAK against r²SCAN": {"on_each_member's_sign": {"agree": 2, "disagree": 0}, "on_each_pair's_order": {"agree": 0, "disagree": 0, "too_close_to_tell": 1}, "mean_difference": 0.1, "mean_absolute_difference_as_percent_of_the_mean_size": 0.3, "mean_absolute_difference_in_changes_between_members_as_percent_of_their_mean_size": null}, "HSE06 against r²SCAN": {"on_each_member's_sign": {"agree": 2, "disagree": 0}, "on_each_pair's_order": {"agree": 0, "disagree": 0, "too_close_to_tell": 1}, "mean_difference": 1.35, "mean_absolute_difference_as_percent_of_the_mean_size": 3.8, "mean_absolute_difference_in_changes_between_members_as_percent_of_their_mean_size": null}}}]}